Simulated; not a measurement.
{"material": "amorphous SiO₂/largely crystalline HfO₂ with an oxide layer of 75% U and 25% Al", "family": "dipole layers between amorphous silica and largely crystalline hafnia", "design": {"dopant": "U", "codopant": "Al", "share": 25}, "added_cations_1e14_per_cm2": {"Al": 1.81, "U": 5.44}, "method": "Learned potentials made this structure. NEP89 quenched the two films, and PET-MAD relaxed them, and then, with every mass set to 25 u, melted the middle of the stack at 5000 K, held it at 3200 K for 4.5 ps, cooled it to 1400 K in 9 ps and then to 100 K, and relaxed it. r²SCAN at 500 eV (PAW, Γ point, dipole correction) then relaxed it for up to 12 steps, towards 0.12 eV/Å. Atoms tagged 0 stayed where the potentials put them, and those tagged 2 moved as one body. The undoped stacks' and crystalline oxides' values were calculated beforehand in the DFT code, with the same PAW files. A threshold shift is the vacuum step of a blank, which is the same stack with a layer of HfO₂, less this stack's.", "check_against_measurements": "This method missed its check: for six elements, differences between mean shifts were 0.32 V off, where 0.25 was allowed and predicting no change gives 0.44. That supports a large change's direction, and not its size. The other quantities are unchecked. Measured with Al alone, in other stacks: +40 mV for each 10¹⁴/cm² (Suarez-Segovia et al., IEEE Electron Device Letters), and +0.12 V for 0.56 nm of its oxide (Zheng et al., IEEE Transactions on Electron Devices, 2022). No measured shift was compared for U.", "limits": "There is no silicon channel, gate metal or fixed charge, and the layer was put at the interface by hand. The potentials have no explicit long-range electrostatics. PET-MAD's energies favour large dipoles more than r²SCAN's do, so it probably exaggerates differences between layers. The slab's free faces can set its gap. The melt's height is fixed by an assumed volume for each oxide, which the added thickness mostly repeats.", "note": "This is one small glass. Its step scatters from glass to glass by 0.6 to 1.2 V, depending on the layer, so only the mean of many is a prediction. A state's shares are as the DFT code divides it among the atoms, and another division would give other shares.", "zero_of_the_shifts": "The blank only adds HfO₂ to HfO₂, which should shift nothing, yet its vacuum step lies 0.26 ± 0.05 V from that of the stack with no layer, for an unknown cause. So the zero of these shifts is unsure by about that much, and those from the blank were mostly more negative than the measured ones. This layer's mean shift is negative from the blank and positive from the stack with no layer, so the calculation doesn't show which way it moves a threshold.", "threshold_shift_of_all_cells_V": {"mean": -0.113, "standard_error": 0.063, "cells": 118, "mean_from_the_stack_with_no_layer": 0.161}, "r2SCAN": {"vacuum_step_hafnia_less_silica_eV": -1.593, "slab_gap_eV": 1.981, "highest_filled_state_shares": {"O": 0.93, "Si": 0.0, "Hf": 0.03, "U": 0.04, "Al": 0.0}, "lowest_empty_state_shares": {"O": 0.11, "Si": 0.0, "Hf": 0.0, "U": 0.88, "Al": 0.0}, "threshold_shift_V": -0.087, "largest_force_left_eV_per_angstrom": 0.148, "dopants": {"Al": {"effective_coordination_number": 3.87, "oxygen_bond_angstrom": 1.753, "share_of_its_oxygens_on_Si": 0.5, "share_of_its_oxygens_on_Hf": 0.12}, "U": {"effective_coordination_number": 4.85, "oxygen_bond_angstrom": 2.051, "share_of_its_oxygens_on_Si": 0.23, "share_of_its_oxygens_on_Hf": 0.6}}, "Si_O_Si_bridges": 40, "oxygens_on_one_Si": 16, "O_O_bonds": 0}, "structure_from_the_learned_potentials": {"cell_angstrom": [10.5, 10.5, 30.0], "elements": "O O Si O O Si O Si Si O O O Si O O O O O O O O O O Si O O O O O Si Si O Si Si O O O O Si O O O O Si Si O Si Si Si O O Si Si O Si O O O Si O O O Si O Si O O Si O O O Si O O Hf O O O Hf O Hf O O O O O O Hf O O Hf O O O O O Hf O Hf O Hf O Hf O Hf Hf O Hf Hf Hf O Hf O O Hf O O Hf O Hf O Hf O O O O O O O O Hf Hf O Hf O O O O Hf O Hf O O O U O O O U O O O O O U O U O O O Al O O U O O O Al O O O O U", "tags": "10111001000001111011110001100110010111100010001010000010110100100001101012122121121112211211112112221122221222212121212211221221111211122221121211111111111111111111111111111", "positions_angstrom": [[8.481, 9.28, 11.327], [4.267, 9.809, 8.718], [6.99, 1.555, 13.059], [4.527, 7.274, 12.833], [7.408, 2.145, 14.512], [1.011, 0.326, 6.67], [6.202, 9.382, 6.797], [1.67, 1.722, 11.171], [4.406, 6.244, 7.139], [1.91, 1.123, 5.569], [3.037, 5.492, 7.53], [6.726, 3.792, 5.11], [10.164, 8.204, 6.558], [1.281, 6.617, 9.694], [5.823, 5.032, 12.095], [7.09, 10.444, 13.166], [3.068, 5.442, 11.446], [7.624, 4.59, 7.528], [2.653, 2.745, 11.95], [10.29, 2.34, 19.18], [0.163, 0.786, 21.273], [2.501, 1.216, 9.892], [8.337, 10.475, 7.788], [10.288, 6.881, 9.099], [7.386, 8.302, 8.836], [1.985, 4.084, 9.321], [5.416, 1.982, 12.892], [5.408, 3.419, 7.391], [9.9, 5.67, 8.093], [2.466, 9.538, 12.062], [8.524, 9.634, 12.963], [10.489, 1.35, 7.376], [3.357, 1.663, 6.096], [1.802, 5.279, 10.447], [8.288, 2.269, 6.456], [1.852, 8.261, 12.787], [1.383, 5.218, 14.128], [0.604, 4.948, 11.46], [7.9, 8.044, 10.428], [9.252, 4.658, 5.606], [2.946, 2.609, 7.377], [0.332, 9.541, 5.945], [2.452, 9.24, 10.456], [2.288, 4.052, 7.705], [7.985, 3.82, 6.138], [8.599, 2.178, 9.092], [7.843, 2.932, 10.306], [4.647, 9.438, 7.177], [2.786, 10.244, 9.241], [0.233, 6.815, 5.923], [1.908, 10.267, 7.895], [6.268, 4.406, 8.381], [8.918, 1.454, 7.694], [4.84, 5.424, 5.773], [4.032, 8.38, 16.096], [10.433, 8.205, 8.172], [3.799, 10.219, 12.648], [6.444, 3.613, 9.773], [7.622, 9.087, 7.451], [9.168, 7.043, 10.226], [4.16, 0.255, 6.324], [5.475, 5.844, 8.348], [10.05, 3.779, 11.676], [4.175, 7.852, 6.93], [10.364, 5.351, 6.561], [8.543, 8.26, 6.398], [1.026, 4.237, 6.704], [5.984, 6.636, 12.598], [6.752, 7.336, 11.324], [4.233, 2.712, 5.18], [8.791, 4.147, 10.732], [5.255, 3.833, 5.795], [8.212, 9.022, 19.39], [6.664, 0.778, 24.83], [6.09, 5.912, 17.25], [6.668, 4.278, 24.84], [1.413, 0.776, 24.831], [5.342, 1.199, 16.52], [2.709, 9.519, 24.462], [0.45, 9.847, 19.036], [6.534, 2.451, 20.643], [9.434, 2.526, 23.071], [5.473, 0.73, 21.284], [7.909, 0.768, 20.629], [4.897, 5.479, 19.037], [9.106, 7.778, 24.883], [6.712, 6.025, 22.878], [2.76, 6.671, 13.594], [5.389, 4.153, 21.308], [6.709, 9.528, 22.873], [6.289, 5.786, 20.612], [2.922, 9.215, 19.524], [4.334, 4.874, 16.615], [5.834, 7.738, 21.14], [6.714, 2.535, 22.876], [0.72, 7.912, 21.232], [0.965, 6.054, 20.534], [1.461, 6.022, 22.878], [2.711, 2.522, 24.464], [6.665, 7.779, 24.832], [6.656, 9.612, 20.7], [2.883, 1.9, 17.861], [7.961, 9.525, 24.457], [4.181, 9.521, 23.071], [0.047, 0.776, 23.357], [7.962, 2.524, 24.461], [10.452, 8.055, 17.201], [7.962, 6.025, 24.464], [2.71, 6.02, 24.466], [0.046, 7.775, 23.358], [3.854, 7.772, 24.889], [7.25, 2.008, 16.5], [3.859, 4.27, 24.89], [9.204, 3.046, 16.586], [5.295, 7.772, 23.361], [1.997, 6.648, 18.827], [4.184, 6.023, 23.078], [1.688, 8.475, 18.004], [1.413, 7.772, 24.834], [0.05, 4.276, 23.361], [9.739, 6.329, 19.725], [1.55, 9.817, 20.795], [9.106, 0.773, 24.882], [9.433, 9.526, 23.065], [0.21, 4.267, 21.276], [3.854, 0.767, 24.884], [1.464, 2.532, 22.877], [7.701, 7.112, 16.549], [5.53, 10.02, 19.002], [7.75, 4.228, 20.408], [9.166, 0.519, 19.028], [5.3, 4.275, 23.365], [2.265, 4.178, 19.84], [1.142, 2.516, 20.68], [7.719, 2.348, 18.768], [4.186, 2.525, 23.077], [1.46, 9.523, 22.875], [9.109, 4.273, 24.884], [5.295, 0.773, 23.359], [3.499, 2.372, 14.515], [8.898, 7.464, 18.229], [1.417, 4.275, 24.839], [2.108, 0.048, 14.728], [9.434, 6.025, 23.074], [3.16, 4.576, 18.082], [0.224, 2.397, 11.059], [1.628, 4.278, 16.975], [7.622, 2.026, 11.622], [4.086, 0.636, 14.611], [5.006, 7.563, 17.031], [9.595, 3.642, 13.183], [4.003, 4.944, 13.984], [8.365, 0.495, 17.241], [9.655, 5.366, 17.517], [4.282, 3.814, 12.509], [5.111, 2.406, 19.207], [8.803, 4.029, 18.495], [2.902, 7.421, 15.455], [0.725, 2.319, 14.737], [8.67, 8.352, 13.886], [8.164, 7.02, 14.827], [6.948, 4.066, 17.079], [7.278, 6.222, 18.877], [10.487, 4.117, 15.075], [9.654, 0.188, 13.422], [9.381, 5.708, 14.977], [2.606, 1.128, 20.428], [0.692, 0.718, 13.938], [1.421, 0.419, 12.176], [3.183, 9.488, 16.99], [4.821, 9.309, 14.994], [6.736, 6.488, 14.004], [4.082, 0.71, 18.59]]}, "structure_after_r2SCAN": {"cell_angstrom": [10.5, 10.5, 30.0], "elements": "O O Si O O Si O Si Si O O O Si O O O O O O O O O O Si O O O O O Si Si O Si Si O O O O Si O O O O Si Si O Si Si Si O O Si Si O Si O O O Si O O O Si O Si O O Si O O O Si O O Hf O O O Hf O Hf O O O O O O Hf O O Hf O O O O O Hf O Hf O Hf O Hf O Hf Hf O Hf Hf Hf O Hf O O Hf O O Hf O Hf O Hf O O O O O O O O Hf Hf O Hf O O O O Hf O Hf O O O U O O O U O O O O O U O U O O O Al O O U O O O Al O O O O U", "tags": "10111001000001111011110001100110010111100010001010000010110100100001101012122121121112211211112112221122221222212121212211221221111211122221121211111111111111111111111111111", "positions_angstrom": [[8.35, 9.252, 11.259], [4.267, 9.809, 8.718], [6.971, 1.521, 12.981], [4.61, 7.226, 12.801], [7.594, 2.201, 14.295], [1.011, 0.326, 6.67], [6.202, 9.382, 6.797], [1.709, 1.731, 11.075], [4.406, 6.244, 7.139], [1.91, 1.123, 5.569], [3.037, 5.492, 7.53], [6.726, 3.792, 5.11], [10.164, 8.204, 6.558], [1.287, 6.641, 9.694], [5.548, 4.842, 12.0], [7.087, 10.417, 13.174], [2.958, 5.538, 11.57], [7.624, 4.59, 7.528], [2.716, 2.745, 11.822], [10.466, 2.075, 18.739], [0.199, 0.465, 20.763], [2.566, 1.202, 9.841], [8.337, 10.475, 7.788], [10.288, 6.881, 9.099], [7.386, 8.302, 8.836], [2.025, 4.113, 9.338], [5.374, 1.916, 13.005], [5.408, 3.419, 7.391], [9.9, 5.67, 8.093], [2.471, 9.546, 11.984], [8.485, 9.586, 12.875], [10.489, 1.35, 7.376], [3.357, 1.663, 6.096], [1.796, 5.307, 10.456], [8.288, 2.269, 6.456], [1.863, 8.292, 12.762], [1.773, 4.925, 13.936], [0.534, 4.949, 11.382], [7.862, 7.968, 10.387], [9.252, 4.658, 5.606], [2.946, 2.609, 7.377], [0.332, 9.541, 5.945], [2.426, 9.21, 10.403], [2.288, 4.052, 7.705], [7.985, 3.82, 6.138], [8.599, 2.178, 9.092], [7.782, 2.894, 10.278], [4.647, 9.438, 7.177], [2.795, 10.226, 9.211], [0.233, 6.815, 5.923], [1.908, 10.267, 7.895], [6.268, 4.406, 8.381], [8.918, 1.454, 7.694], [4.84, 5.424, 5.773], [4.247, 8.291, 15.872], [10.433, 8.205, 8.172], [3.839, 10.191, 12.536], [6.427, 3.605, 9.749], [7.622, 9.087, 7.451], [9.177, 7.025, 10.234], [4.16, 0.255, 6.324], [5.475, 5.844, 8.348], [10.061, 3.722, 11.589], [4.175, 7.852, 6.93], [10.364, 5.351, 6.561], [8.543, 8.26, 6.398], [1.026, 4.237, 6.704], [5.975, 6.404, 12.451], [6.729, 7.133, 11.196], [4.233, 2.712, 5.18], [8.717, 4.084, 10.795], [5.255, 3.833, 5.795], [8.382, 8.737, 19.023], [6.689, 0.465, 24.354], [6.249, 5.672, 16.925], [6.692, 3.964, 24.363], [1.438, 0.463, 24.354], [5.494, 1.089, 15.99], [2.733, 9.205, 23.985], [0.557, 9.523, 18.526], [6.667, 2.172, 20.208], [9.459, 2.212, 22.594], [5.479, 0.432, 20.741], [7.98, 0.465, 20.258], [5.052, 5.293, 18.675], [9.131, 7.464, 24.406], [6.737, 5.711, 22.402], [2.813, 6.689, 13.435], [5.474, 3.855, 20.836], [6.734, 9.214, 22.396], [6.402, 5.519, 20.224], [3.016, 8.892, 19.116], [4.56, 4.412, 16.412], [5.894, 7.457, 20.696], [6.738, 2.221, 22.4], [0.726, 7.573, 20.764], [1.13, 5.712, 20.143], [1.486, 5.709, 22.402], [2.736, 2.208, 23.988], [6.69, 7.466, 24.355], [6.773, 9.295, 20.23], [2.925, 1.677, 17.814], [7.985, 9.211, 23.98], [4.206, 9.207, 22.594], [0.072, 0.462, 22.88], [7.986, 2.21, 23.984], [10.666, 7.666, 16.77], [7.986, 5.711, 23.987], [2.735, 5.706, 23.989], [0.071, 7.461, 22.881], [3.879, 7.458, 24.412], [7.463, 1.817, 16.226], [3.884, 3.957, 24.414], [9.396, 2.82, 16.339], [5.32, 7.459, 22.884], [2.19, 6.308, 18.454], [4.208, 5.709, 22.601], [1.921, 8.071, 17.452], [1.438, 7.458, 24.357], [0.075, 3.962, 22.884], [9.911, 5.927, 19.265], [1.529, 9.43, 20.315], [9.13, 0.459, 24.405], [9.457, 9.213, 22.588], [0.252, 3.926, 20.78], [3.878, 0.453, 24.407], [1.488, 2.218, 22.401], [7.853, 6.873, 16.231], [5.683, 9.702, 18.545], [7.874, 3.95, 20.056], [9.313, 0.261, 18.675], [5.325, 3.961, 22.888], [2.465, 3.895, 19.635], [1.274, 2.206, 20.245], [7.898, 2.069, 18.432], [4.211, 2.211, 22.6], [1.484, 9.209, 22.398], [9.134, 3.96, 24.408], [5.32, 0.459, 22.882], [3.454, 2.415, 14.486], [9.089, 7.207, 17.844], [1.441, 3.961, 24.362], [2.174, -0.017, 14.575], [9.458, 5.711, 22.598], [3.39, 4.163, 17.857], [0.266, 2.386, 10.919], [1.823, 4.065, 16.729], [7.508, 1.901, 11.507], [4.148, 0.517, 14.512], [5.147, 7.319, 16.717], [9.752, 3.465, 13.122], [4.26, 5.132, 14.171], [8.517, 0.23, 16.878], [9.762, 5.118, 17.047], [4.061, 3.764, 12.931], [5.261, 2.154, 18.732], [9.003, 3.835, 18.222], [2.89, 7.438, 15.452], [0.808, 2.186, 14.624], [8.646, 8.258, 13.715], [8.305, 6.806, 14.514], [7.162, 3.857, 16.834], [7.474, 5.977, 18.536], [10.679, 4.019, 14.93], [9.677, 0.077, 13.317], [9.7, 5.68, 14.56], [2.717, 0.714, 20.229], [0.704, 0.623, 13.817], [1.451, 0.432, 12.094], [3.475, 9.487, 16.726], [4.982, 9.137, 14.718], [6.886, 6.165, 13.758], [4.135, 0.397, 18.555]]}, "run_times": ["melt and quench of 2 cells with the learned potential PET-MAD, 64 runs (173 atoms): 2,999 to 6,741 s each on 4 vCPUs (AMD EPYC, Intel Xeon).", "r²SCAN relaxation, 126 runs (173 atoms): 633 to 6,068 s each on 16 vCPUs (AMD EPYC, Intel Xeon).", "HSE06 single point, 4 runs (173 atoms): 687 to 966 s each on 16 vCPUs (AMD EPYC, Intel Xeon)."]}